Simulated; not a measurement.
{"formula": "Nb2Al", "space_group": "P4_2/mnm", "property": "surface energy and work function", "of": {"face": "(1 1 0)", "terminations": ["Nb6Al2, with 2 Al at 1.37 Å beneath it as cut", "2 Al, with Nb at 0.10 Å beneath it as cut"]}, "method": {"name": "r²SCAN on a slab", "program": "dft", "known_error": "In our r²SCAN tests, work functions were 0.2 eV too low on average and up to 0.7 (37 faces of 16 crystals), and five elements' mean surface energies within 21% of measurement; compounds' are untested."}, "notes": ["The surface stress is rough: in our test on one face of a metal, it went from 0.8 to 1.9 N/m with the mesh and the thickness.", "The slab's two sides differ, so its energy and stress are their means, and any pair of numbers is in the order of the terminations.", "The slab is bare and stoichiometric. A learned potential (PET-OMat) chose its cut and starting positions, from which r²SCAN relaxed it, with its middle held. A reconstruction may have been missed, and no other thickness was tried."], "structure": {"cell": {"a": 9.968, "c": 5.16}, "sites": [["Nb", "4f", 0.3961, 0.3961, 0], ["Nb", "8i", 0.1273, 0.465, 0], ["Nb", "8j", 0.1814, 0.1814, 0.2528], ["Al", "2a", 0, 0, 0], ["Al", "8i", 0.0669, 0.739, 0]], "relaxed_in": "r²SCAN", "starting_structure": "a calculated one from the Materials Project", "slab": {"atoms": 60, "thickness_A": 14.1, "surface_cell": {"a": 5.16, "b": 14.1, "gamma": 90.0}}}, "values": {"mean_surface_energy_J_per_m2": 2.28, "work_function_eV": [4.07, 4.3], "mean_tensile_surface_stress_averaged_over_directions_N_per_m": 1.5, "outer_atoms_move_out_from_slab_middle_A": [{"Nb": -0.19, "Al": 0.12}, {"Al": -0.06}]}, "ground_state": {"method": "r²SCAN", "program": "dft", "energy_above_hull_meV_per_atom": 0, "magnetic_order": "none"}, "notes_on_the_results": {"notes": ["The cut breaks 26.1 Nb–Nb (2.77 to 3.21 Å), 22.0 Nb–Al (2.87 to 3.04 Å) and 8.2 Al–Al (2.69 to 2.74 Å) bonds per nm², for the two new faces together.", "Another cut of this face gives 2.29 J/m², as the mean of its two sides."]}, "run_times": {"this_property": ["The learned potential PET-OMat, first guess at the structure, which DFT may not use (30 atoms): 9 s on 4 vCPUs (AMD EPYC).", "The learned potential PET-OMat, screening and relaxations of candidate slabs, 4 runs: from 36 s (at most 112 atoms, 1 face) to 1.8 min (at most 200 atoms, 4 faces) on 16 vCPUs (AMD EPYC), summing to 4.7 min.", "r²SCAN relaxation in a fixed cell, 5 runs (60 atoms, cell with vacuum): from 58 s (16 k-points, 6 steps) to 2.0 min (21 k-points, 7 steps) on 16 vCPUs (AMD EPYC), summing to 7.9 min.", "r²SCAN single point, 8 runs: from 29 s (30 atoms, 468 k-points) to 2.4 min (60 atoms, 66 k-points, cell with vacuum) on 16 vCPUs (AMD EPYC), summing to 9.8 min.", "Together these used 6.0 vCPU-hours.", "These runs were for 5 cuts of its faces together."]}}